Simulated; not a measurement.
{"property": "capture of carriers at a defect's level", "host": "germanium", "formula": "Ge", "space_group": "Fd-3m", "defect": "Bi on a site of Ge next to P on a site of Ge", "symbol": "Bi_Ge–P_Ge", "level": "(+1/0)", "series": ["Capture at the levels of Bi_Ge–P_Ge in germanium", "Capture at the (+1/0) level of Bi_Ge in germanium, alone and with a neighbouring defect", "Capture at the (+1/0) level of P_Ge in germanium, alone and with a neighbouring defect"], "method": "Every value is calculated by DFT, and not measured, in our plane-wave PAW DFT code. Each is under its method's name: the screened hybrid HSE06; DD-r²SCAN, which is r²SCAN with a share of 1/ε∞ = 0.065 of unscreened exact exchange; the middle-range hybrid HISS; or plain r²SCAN, whose gap is too narrow. The cell has 216 sites, on the measured lattice (at 298 K, doi:10.1107/S0021889875010965), with a shifted 2×2×2 k-mesh and smooth cutoffs centred on 360 eV (HSE06 and HISS) and 390 eV (DD-r²SCAN and r²SCAN). The defect's runs and the band edges take large frozen cores for Ge. Each charge's start came from a search of many sites, shapes and spins in r²SCAN and HSE06, on an earlier build. HSE06 relaxed those starts. To find two states that a downhill path joins, one charge's structure is then given the other charge and relaxed. Each method relaxed both states at those spins, and followed each along the line through the minima, with closed shells kept unpolarised. Lower electronic states were searched for at both minima's structures, and not at the other points. The points take a looser SCF tolerance than the default, which moved a test's energy by under 0.2 meV. Where the carrier leaves its orbital on the defect, the difference of the two curves is extended as a straight line. Levels have Kumagai and Oba's correction (Phys. Rev. B 89, 195205), and count from that method's own band edges. Cross-sections follow Alkauskas, Yan and Van de Walle (Phys. Rev. B 90, 075202), on each method's anharmonic curves. All take HSE06's electron–phonon coupling with the bands within 26 meV of the edge, uncorrected for the cell's charge, and a point charge's Sommerfeld factor at HSE06's harmonic mean mass. That analysis is by our own code. There is no spin–orbit coupling, dispersion term, vibrational entropy or narrowing of the gap by vibrations.", "lab_check": {"result": "This kind missed most of the marks that were set before it was compared with measurements. Only its levels passed. The figures are HSE06's, mostly for Si, Ge and GaN, and no gate oxide or silicon nitride was checked.", "levels": "Passed in HSE06 and DD-r²SCAN, and missed in the other two. 55 of 57 were found, and missed by 0.13 eV on average (10% of the gap), and by up to 0.67. DD-r²SCAN's missed by 0.13, HISS's by 0.18 and r²SCAN's by 0.28. Differences within a host missed by 0.14 eV, which is 90% of their mean size, though those over 0.2 eV had the right sign in 93% of pairs. The only three in oxides (Ga₂O₃ and ZnO) were all about 0.4 eV too shallow (34 to 71% of their depth). HSE06's gaps of GaN and AlN are 8% too narrow, and the other hybrids' 5 to 16% too wide. Oxides' gaps may be further off.", "relaxation_energies": "Missed. 20 were too large by 0.17 eV on average (53% of the measured mean), as an offset and not a factor, and the other hybrids' were larger still. In GaN about 0.07 eV of that comes from how the measured ones are defined. Changes within a host were good to 28%, and those over 0.1 eV had the right sign in 96% of pairs. Ten phonon energies were 37% too low, largely as they leave out the ions beyond the cell.", "light": "Missed. All 16 energies were too low, by 0.45 eV on average (17%; DD-r²SCAN's missed by 12% and HISS's by 11%) and by up to 1.3 in ZnO, though changes over 0.2 eV within a host all had the right sign. Ten widths in GaN were within 11% on average, but their order was unreliable.", "cross_sections": "Missed badly. 30 of 44 got a value. The 16 that release under three times their relaxation energy were off by a median factor of 10, and by up to 10⁵. The other 14 were off by a median factor of about 6,000, and by up to 10¹⁰ or more, nearly all too low, as were all 7 at attractive centres.", "barriers": "Missed. The cross-sections' own had a value for only 11, which missed by 0.02 eV on average, or as much as their size. Of the 16 classical barriers on the curves, 8 were under 0.1 eV, and the rest were 0.12 to 2.3 eV. So a high barrier or a small cross-section here doesn't show that the real capture is slow."}, "known_error": "A random sample, of 69 levels of 25 defects, was repeated in HSE06 in a cell about twice as large, at one k-point. In gaps over 2 eV the levels moved by 0.3% of the gap on average, the relaxation energies by 1.5% of their mean and the barriers by 5% of theirs. In narrower gaps those were 1.3%, 7% and 27%, the last mostly in a few cases. Cross-sections typically moved under twofold, but at worst by over 10⁵ (in Ge). By the later, fuller set of those repeats, about one in nine distances between the minima, and one in seven Huang–Rhys factors, moved by 10% or more. Searching 26 crossings in all coordinates changed their barriers by about 20% of their mean, and lowered 5 by over 0.1 eV. In a small cell, VASP's HSE06 repeated 172 sums of the two relaxation energies to 0.3% of their mean in the wider gaps, and to 0.5% in the narrower. In one more it ended in another electronic state, and was 55% higher. A barrier that rests on an extended curve is rough. Searching 61 defects again, with three times the random moves, found a lower state at 7 of their 183 stable charges (4%).", "definitions": "Q is the mass-weighted distance along the straight line from the higher charge's minimum (x = 0) to the lower's (x = 1). A charge's relaxation energy is its energy at the other's structure above its own minimum. Its phonon energy is from the cell's curvature along Q about that minimum, and its Huang–Rhys factor counts the phonons in its relaxation. A barrier on the curves is the least classical energy at which the two states meet, with the carrier at its band's edge. Tunnelling or a crossing off the line can make a real activation energy far lower, and a repulsive centre's field adds to it. Marcus's is (released − λ)²/4λ, for the mean relaxation energy λ, where the two are within twofold. A capture is inverted if it releases more than the final charge's relaxation energy. Light's energies are vertical ones, between the level and that band's edge. They're given where they lie in the gap and both charges keep the carrier on the defect, and don't show that it glows. A width is at half height, for a Gaussian. It takes one vibration along the line for all those in the cell, and so is narrower than they would give wherever soft and stiff ones both take part. A cross-section is for direct capture by many phonons alone, into one final structure, and is the coefficient over √(3kT/m), with the density-of-states mass. It leaves out capture through excited or hydrogen-like states, other vibrations, Auger capture and light, so a real one can be far larger. The carrier is taken to be in its band, though many oxides trap holes by themselves. A host's atom between the sites, with an empty site beside it, has sometimes just swung aside by about 1 Å, with its bonds whole. A small v is a vacancy.", "notes_with_values_in_HSE06_unless_they_name_another_method": ["Some of these results are doubtful; see the notes after them."], "band_gap_eV": {"HSE06": 0.79, "DD-r²SCAN": 0.7, "HISS": 1.06, "r²SCAN": 0.45}, "level_above_valence_band_eV": {"HSE06": 0.18, "DD-r²SCAN": 0.2, "HISS": 0.41, "r²SCAN": 0.08}, "distance_between_the_minima_u½Å": {"HSE06": 6.85, "DD-r²SCAN": 6.33, "HISS": 6.03, "r²SCAN": 6.67}, "longest_move_of_an_atom_Å": {"HSE06": 0.81, "DD-r²SCAN": 0.76, "HISS": 0.76, "r²SCAN": 0.79}, "states": [{"charge": 1, "net_spin_μB": 1, "structure_in_HSE06": "One Bi lies on a 4-fold site of Ge, with 3 Ge at 2.70 Å and 1 P at 2.78 Å. One P lies 0.42 Å from a 4-fold site of Ge, with 3 Ge at 2.36 Å and 1 Bi at 2.78 Å. Those two atoms are 2.78 Å apart.", "relaxation_is_a_rough_one_from_an_extended_curve_in": "HSE06, DD-r²SCAN and r²SCAN", "relaxation_energy_eV": {"HSE06": 0.65, "DD-r²SCAN": 0.61, "HISS": 0.68, "r²SCAN": 0.56}, "phonon_energy_meV": {"HSE06": 15, "DD-r²SCAN": 15, "HISS": 17, "r²SCAN": 13}, "Huang_Rhys_factor": {"HSE06": 44.0, "DD-r²SCAN": 42.0, "HISS": 41.0, "r²SCAN": 42.0}}, {"charge": 0, "net_spin_μB": 0, "structure_in_HSE06": "One Bi lies 0.40 Å from a 4-fold site of Ge, with 3 Ge at 2.70 Å and 1 P at 3.29 Å. One P lies between the sites, with 3 Ge at 2.35 Å. A 4-fold site of Ge is empty, 2.05 Å from the Bi and 1.24 Å from the P. Those two atoms are 3.29 Å apart.", "relaxation_is_a_rough_one_from_an_extended_curve_in": "HSE06, DD-r²SCAN and r²SCAN", "relaxation_energy_eV": {"HSE06": 0.44, "DD-r²SCAN": 0.39, "HISS": 0.42, "r²SCAN": 0.32}, "phonon_energy_meV": {"HSE06": 15, "DD-r²SCAN": 14, "HISS": 16, "r²SCAN": 14}, "Huang_Rhys_factor": {"HSE06": 29.0, "DD-r²SCAN": 27.0, "HISS": 26.0, "r²SCAN": 23.0}}], "electron_capture": {"reaction": "Bi_Ge–P_Ge(+1) + e⁻ → Bi_Ge–P_Ge(0)", "centre": "attractive", "energy_released_eV": {"HSE06": 0.61, "DD-r²SCAN": 0.5, "HISS": 0.65, "r²SCAN": 0.37}, "barrier_rests_on_an_extended_curve_in": "HSE06, DD-r²SCAN, HISS and r²SCAN", "barrier_on_the_curves_eV": {"HSE06": 0.07, "DD-r²SCAN": 0.02, "HISS": 0.2, "r²SCAN": 0.01}, "Marcus's_barrier_eV": {"HSE06": 0.0, "DD-r²SCAN": 0.0, "HISS": 0.0, "r²SCAN": 0.0}, "emitted_light_eV": {"HISS": 0.23}, "its_width_at_0_K_eV": {"HISS": 0.09}, "no_cross_section": "No usable electron–phonon coupling was obtained."}, "hole_capture": {"reaction": "Bi_Ge–P_Ge(0) + h⁺ → Bi_Ge–P_Ge(+1)", "centre": "neutral", "energy_released_eV": {"HSE06": 0.18, "DD-r²SCAN": 0.2, "HISS": 0.41, "r²SCAN": 0.08}, "barrier_on_the_curves_eV": {"HSE06": 0.12, "DD-r²SCAN": 0.09, "HISS": 0.04, "r²SCAN": 0.12}, "Marcus's_barrier_eV": {"HSE06": 0.06, "DD-r²SCAN": 0.04, "HISS": 0.01, "r²SCAN": 0.08}, "absorbed_light_that_frees_the_carrier_eV": {"HISS": 0.83}, "no_cross_section": "No usable electron–phonon coupling was obtained."}, "agreement_between_methods": {"the_level_lies": {"in the gap's lower half": "HSE06, DD-r²SCAN, HISS and r²SCAN"}, "the_lower_barrier_on_the_curves_is": {"neither, within 0.05 eV or both too high": "HSE06", "the electron's": "DD-r²SCAN and r²SCAN", "the hole's": "HISS"}, "the_electron's_capture_is": {"inverted": "HSE06, DD-r²SCAN, HISS and r²SCAN"}, "the_hole's_capture_is": {"not inverted": "HSE06, DD-r²SCAN, HISS and r²SCAN"}, "range_of_λ_among_the_hybrids_as_percent_of_its_mean": 9}, "atoms_in_HSE06": {"orbital_that_takes_the_carrier": "By Löwdin's projections at x = 0.43 and one k-point, which can make like atoms differ, it has 31% on P1 (mostly p), 15% on Bi1 (mostly p), 5% on Ge5 (mostly p), 5% on Ge6 (mostly p) and 5% on Ge4 (mostly p), and 11% on the half of the atoms that is furthest from the defect.", "bonds_and_near_distances_that_change_most_Å_from_+1_to_0": ["Bi1–P1 2.776 → 3.289", "Ge1–P1 2.364 → 2.351", "Ge3–P1 2.364 → 2.351", "Ge2–P1 2.364 → 2.351", "Ge7–Ge3 2.435 → 2.446", "Ge1–Ge8 2.435 → 2.446"], "columns": "atom | place at x = 0, in Å from the defect's middle | move to x = 1, in Å | moments at x = 0 and 1, in μB", "nearest_atoms": ["Bi1 | 0.80 -0.80 0.80 | -0.18 0.17 -0.17 | 0.14 0.00", "P1 | -0.80 0.80 -0.80 | -0.47 0.47 -0.47 | 0.23 0.00", "Ge1 | 0.80 2.03 -2.03 | 0.03 -0.01 0.01 | 0.01 0.00", "Ge2 | -2.03 2.03 0.81 | 0.01 -0.01 0.03 | 0.01 0.00", "Ge3 | -2.03 -0.81 -2.03 | 0.01 -0.03 0.01 | 0.01 0.00", "Ge4 | -0.66 -2.41 2.41 | 0.09 0.07 -0.07 | 0.07 0.00", "Ge5 | 2.41 0.66 2.41 | -0.07 -0.09 -0.07 | 0.07 0.00", "Ge6 | 2.41 -2.41 -0.66 | -0.07 0.07 0.09 | 0.07 0.00", "Ge7 | -3.44 0.59 -3.44 | 0.00 -0.05 0.00 | 0.01 0.00", "Ge8 | -0.59 3.44 -3.44 | 0.05 0.00 0.00 | 0.01 0.00"]}, "curves_in_HSE06": {"columns": "x | Q in u½Å | the cell's energy in eV above its own minimum, of Bi_Ge–P_Ge(+1) | of Bi_Ge–P_Ge(0). Brackets mark a point that the curve leaves out, as one charge's electrons are changing their state there or before it, and a dash one that wasn't obtained.", "points": ["-1.10 | -7.56 | 2.631 | –", "-0.87 | -5.97 | 1.459 | –", "-0.62 | -4.21 | 0.635 | –", "-0.37 | -2.52 | 0.204 | (0.701)", "0.00 | 0.00 | 0.000 | (0.422)", "0.14 | 0.98 | 0.022 | 0.354", "0.29 | 1.96 | 0.078 | 0.289", "0.43 | 2.94 | 0.157 | 0.221", "0.57 | 3.91 | 0.252 | 0.149", "0.71 | 4.89 | 0.360 | 0.079", "0.86 | 5.87 | (0.448) | 0.023", "1.00 | 6.85 | (0.428) | 0.000", "1.36 | 9.34 | (0.652) | 0.224", "1.58 | 10.82 | (1.046) | 0.620", "1.85 | 12.64 | (1.808) | 1.389", "2.15 | 14.71 | (2.942) | 2.542"]}, "host_crystal": {"primitive_cell_Å": ["0.0000 2.8289 -2.8289", "-2.8285 -2.8288 0.0000", "0.0000 2.8289 2.8289"], "supercell_matrix": [[3, 6, 3], [3, 0, 3], [3, 0, -3]], "nearest_image_Å": 17, "means_over_directions_in_HSE06": {"optical_permittivity": 15.36, "static_permittivity": 15.4}, "masses_of_one_band_and_valley_in_HSE06": {"electron": {"density_of_states": 0.21, "harmonic_mean": 0.12}, "hole": {"density_of_states": 0.39, "harmonic_mean": 0.077}}}, "notes_on_the_results": {"notes_with_values_in_HSE06_unless_they_name_another_method": ["Bi_Ge–P_Ge(+1) is never the lowest charge (a negative U), by at least 0.07 eV: +2 and 0 are equal at 0.25 eV from the valence band's edge.", "In Bi_Ge–P_Ge(0), P has left its site.", "When the lowest Bi_Ge–P_Ge(0) was given a hole, a carrier stayed spread over the cell as it relaxed.", "In HSE06, DD-r²SCAN, HISS and r²SCAN an atom moves by over 0.6 Å, so one straight vibration describes the change only roughly."]}, "run_times": ["HSE06 relaxation and search for lower electronic states in our DFT code, 4 runs (216 atoms): 34 to 48 s each on one H100.", "HSE06 in our DFT code: both charges' relaxations, the points of both curves, and the searches for lower electronic states (216 atoms): 523 s on one H100.", "HSE06 relaxation of the perfect supercell, and band edges in the primitive cell, in our DFT code (216 atoms): 15 s on one H100.", "HSE06 electron–phonon couplings with the band edges in our DFT code (216 atoms): 181 s on one H100.", "DD-r²SCAN in our DFT code: both charges' relaxations, the points of both curves, and the searches for lower electronic states (216 atoms): 686 s on one H100.", "DD-r²SCAN relaxation of the perfect supercell, and band edges in the primitive cell, in our DFT code (216 atoms): 21 s on one H200.", "HISS in our DFT code: both charges' relaxations, the points of both curves, and the searches for lower electronic states (216 atoms): 474 s on one H100.", "HISS relaxation of the perfect supercell, and band edges in the primitive cell, in our DFT code (216 atoms): 36 s on one H200.", "r²SCAN in our DFT code: both charges' relaxations, the points of both curves, and the searches for lower electronic states (216 atoms): 5,158 s on 32 vCPUs (AMD EPYC 9755).", "r²SCAN relaxation of the perfect supercell, and band edges in the primitive cell, in our DFT code (216 atoms): 46 s on 32 vCPUs (AMD EPYC)."]}